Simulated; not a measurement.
{"formula": "RbPbVO5", "space_group": "C2/c", "property": "band gap", "method": {"name": "HSE06, without phonons or spin–orbit coupling, but for the values that name the coupling", "program": "dft", "known_error": "In our tests on 25 oxides of early transition metals to which it gave 2 to 4 eV, HSE06 missed the measured gap, mostly an edge of absorption, by 0.4 eV on average, and was usually too wide."}, "notes": ["The change that spin–orbit coupling makes to the gap is from HSE06 made self-consistent with it.", "Coordinates of k are in the reciprocal axes of the conventional cell."], "values": {"band_gap_eV": 2.48, "gap_type": "indirect", "valence_top_at": "zone-boundary point k = (0.5, 0.5, 0)", "conduction_bottom_at": "zone-boundary point k = (0, 1, 0)", "least_direct_gap_eV": 2.54, "least_direct_gap_at": "zone-boundary point k = (0, 1, 0)", "band_gap_with_spin_orbit_eV": 2.49, "least_direct_gap_with_spin_orbit_eV": 2.56}, "structure": {"cell": {"a": 7.368, "b": 10.002, "c": 7.58, "beta": 114.72}, "sites": [["Rb", "4e", 0, 0.3434, 0.25], ["Pb", "4a", 0, 0, 0], ["V", "4e", 0, 0.6926, 0.25], ["O", "4e", 0, 0.0772, 0.25], ["O", "8f", 0.0901, 0.2056, 0.6217], ["O", "8f", 0.1857, 0.4098, 0.9031]], "relaxed_in": "r²SCAN", "starting_structure": "a calculated one from the Alexandria database"}, "ground_state": {"method": "r²SCAN", "program": "dft", "energy_above_hull_meV_per_atom": 41, "band_gap_eV": 1.59, "band_gap_with_spin_orbit_eV": 1.61, "magnetic_order": "none"}, "run_times": {"this_property": ["HSE06 single point with band energies, 2 runs (16 atoms): 16 s (18 k-points, bands at 2 k-points) and 34 s (45 k-points, bands at 6 k-points) on 16 vCPUs (Intel Xeon).", "HSE06+SOC single point with band energies (16 atoms, 18 k-points, bands at 2 k-points): 92 s on 16 vCPUs (Intel Xeon).", "Together these used 38 vCPU-minutes."]}}